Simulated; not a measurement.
{"material": "amorphous SiO₂/largely crystalline HfO₂ with an oxide layer of 75% Lu and 25% Zr", "family": "dipole layers between amorphous silica and largely crystalline hafnia", "design": {"dopant": "Lu", "codopant": "Zr", "share": 25}, "added_cations_1e14_per_cm2": {"Lu": 5.44, "Zr": 1.81}, "method": "Learned potentials made this structure. NEP89 quenched the two films, and PET-MAD relaxed them, and then, with every mass set to 25 u, melted the middle of the stack at 5000 K, held it at 3200 K for 4.5 ps, cooled it to 1400 K in 9 ps and then to 100 K, and relaxed it. r²SCAN at 500 eV (PAW, Γ point, dipole correction) then relaxed it for up to 12 steps, towards 0.12 eV/Å. Atoms tagged 0 stayed where the potentials put them, and those tagged 2 moved as one body. The undoped stacks' and crystalline oxides' values were calculated beforehand in the DFT code, with the same PAW files. A threshold shift is the vacuum step of a blank, which is the same stack with a layer of HfO₂, less this stack's.", "check_against_measurements": "This method missed its check: for six elements, differences between mean shifts were 0.32 V off, where 0.25 was allowed and predicting no change gives 0.44. That supports a large change's direction, and not its size. The other quantities are unchecked. No measured shift was compared for Lu. No measured shift was compared for Zr.", "limits": "There is no silicon channel, gate metal or fixed charge, and the layer was put at the interface by hand. The potentials have no explicit long-range electrostatics. PET-MAD's energies favour large dipoles more than r²SCAN's do, so it probably exaggerates differences between layers. The slab's free faces can set its gap. The melt's height is fixed by an assumed volume for each oxide, which the added thickness mostly repeats.", "note": "This is one small glass. Its step scatters from glass to glass by 0.6 to 1.2 V, depending on the layer, so only the mean of many is a prediction. A state's shares are as the DFT code divides it among the atoms, and another division would give other shares.", "zero_of_the_shifts": "The blank only adds HfO₂ to HfO₂, which should shift nothing, yet its vacuum step lies 0.26 ± 0.05 V from that of the stack with no layer, for an unknown cause. So the zero of these shifts is unsure by about that much, and those from the blank were mostly more negative than the measured ones. This layer's mean shift is negative from the blank and positive from the stack with no layer, so the calculation doesn't show which way it moves a threshold.", "threshold_shift_of_all_cells_V": {"mean": -0.255, "standard_error": 0.071, "cells": 127, "mean_from_the_stack_with_no_layer": 0.009}, "r2SCAN": {"vacuum_step_hafnia_less_silica_eV": -1.688, "slab_gap_eV": 3.531, "highest_filled_state_shares": {"O": 0.94, "Si": 0.02, "Hf": 0.0, "Lu": 0.04, "Zr": 0.0}, "lowest_empty_state_shares": {"O": 0.39, "Si": 0.0, "Hf": 0.61, "Lu": 0.0, "Zr": 0.0}, "threshold_shift_V": -0.015, "largest_force_left_eV_per_angstrom": 0.103, "dopants": {"Lu": {"effective_coordination_number": 4.96, "oxygen_bond_angstrom": 2.173, "share_of_its_oxygens_on_Si": 0.73, "share_of_its_oxygens_on_Hf": 0.46}, "Zr": {"effective_coordination_number": 4.52, "oxygen_bond_angstrom": 2.032, "share_of_its_oxygens_on_Si": 0.6, "share_of_its_oxygens_on_Hf": 0.6}}, "Si_O_Si_bridges": 34, "oxygens_on_one_Si": 28, "O_O_bonds": 0}, "structure_from_the_learned_potentials": {"cell_angstrom": [10.5, 10.5, 29.0], "elements": "O O O O O Si Si Si Si O Si Si O O O O O O O O Si Si O O Si Si O O O O Si O O Si Si O O Si O O Si Si Si Si O Si O O O O O O Si Si O O O Si O O O O O Si O O O O O Si O O Hf O Hf Hf Hf Hf O O O O O O O O O O O Hf O O O O O O O O O O O O O O Hf Hf Hf O O O O O Hf Hf Hf O O O O O Hf Hf Hf Hf Hf Hf O Hf O Hf Hf O O O O O Hf Hf O O Hf O O O O Lu Lu O O O O O Lu Lu O O Lu O Zr O O Zr O O Lu", "tags": "011010011110010011100101011000111100001111111011100001110000000000111001221111211121211221222121121212211212212121211212122122221122111121222112111111111111111111111", "positions_angstrom": [[1.5, 6.109, 8.648], [0.35, 2.044, 11.572], [2.179, 1.36, 9.899], [9.453, 1.032, 5.321], [1.69, 6.4, 20.031], [4.208, 8.184, 6.326], [9.647, 2.476, 6.116], [10.161, 6.174, 13.44], [1.975, 5.348, 16.641], [4.748, 10.305, 11.415], [8.276, 4.525, 9.478], [3.072, 6.487, 8.515], [7.533, 4.379, 8.018], [10.231, 2.432, 17.262], [8.498, 3.562, 5.703], [2.8, 2.696, 7.64], [2.796, 2.893, 11.999], [0.131, 4.69, 13.09], [2.953, 5.754, 12.698], [9.347, 2.106, 7.679], [7.524, 4.675, 6.431], [1.033, 2.415, 16.294], [7.769, 8.031, 7.76], [0.888, 1.845, 14.795], [6.704, 9.218, 7.79], [0.044, 6.762, 8.979], [5.058, 6.947, 12.271], [3.265, 4.152, 5.556], [8.193, 6.123, 6.047], [9.105, 8.671, 5.52], [1.942, 1.681, 11.454], [6.19, 5.043, 13.793], [9.31, 0.616, 9.815], [9.403, 1.783, 10.927], [9.963, 10.041, 5.833], [0.976, 9.902, 5.313], [5.645, 8.907, 6.605], [2.952, 1.328, 8.505], [6.423, 1.38, 10.261], [6.01, 10.441, 20.062], [5.568, 3.648, 14.386], [3.532, 6.872, 11.623], [9.795, 8.355, 11.394], [5.318, 8.34, 15.692], [8.498, 6.278, 13.624], [2.338, 2.895, 6.084], [8.49, 1.662, 12.275], [3.611, 6.551, 10.054], [7.16, 4.869, 10.644], [3.351, 7.867, 7.68], [0.69, 3.065, 5.952], [9.98, 10.101, 7.455], [4.397, 5.188, 6.194], [5.419, 0.172, 9.956], [5.967, 9.289, 9.259], [6.481, 9.393, 15.335], [5.934, 4.643, 5.991], [2.359, 10.478, 5.928], [3.961, 5.355, 7.763], [3.424, 9.337, 5.506], [2.252, 0.192, 7.561], [2.692, 1.472, 5.334], [4.458, 0.77, 8.769], [8.807, 7.499, 6.653], [10.143, 7.243, 7.516], [4.354, 6.725, 5.58], [0.03, 8.058, 9.927], [9.5, 5.576, 9.442], [8.776, 3.112, 10.167], [9.003, 0.622, 8.236], [7.481, 0.161, 7.807], [10.063, 9.747, 12.135], [3.987, 5.11, 23.258], [5.137, 3.358, 23.683], [3.49, 5.242, 19.763], [8.29, 2.885, 16.634], [2.531, 1.727, 19.413], [4.312, 6.143, 14.22], [10.387, 3.368, 23.687], [0.641, 6.061, 17.289], [6.929, 6.882, 20.06], [8.592, 7.411, 16.218], [2.695, 3.366, 23.633], [1.547, 3.504, 20.028], [5.457, 5.11, 21.869], [4.171, 2.988, 19.424], [5.802, 6.78, 15.695], [5.456, 8.611, 21.866], [10.383, 10.367, 23.682], [8.526, 8.341, 19.53], [7.941, 10.366, 23.632], [7.983, 8.615, 21.675], [5.458, 1.613, 21.864], [9.868, 9.547, 15.234], [2.692, 10.363, 23.629], [2.222, 1.72, 17.246], [6.977, 8.774, 18.279], [2.736, 1.618, 21.674], [7.604, 4.766, 17.547], [2.734, 8.617, 21.67], [8.87, 10.25, 20.007], [5.134, 10.362, 23.679], [5.132, 6.86, 23.681], [4.583, 8.777, 17.094], [0.22, 8.039, 16.272], [1.322, 10.368, 22.156], [5.832, 1.712, 19.094], [7.985, 5.114, 21.677], [10.383, 6.864, 23.683], [8.933, 4.209, 15.378], [7.94, 6.868, 23.632], [7.824, 1.734, 18.404], [6.576, 3.362, 22.157], [9.439, 1.549, 19.778], [1.325, 3.368, 22.158], [9.411, 6.423, 19.506], [4.377, 6.937, 19.449], [7.987, 1.617, 21.676], [9.753, 8.788, 17.97], [7.944, 3.366, 23.634], [7.782, 5.043, 19.524], [3.985, 8.611, 23.255], [9.235, 8.615, 23.26], [0.426, 5.163, 19.179], [6.571, 6.862, 22.158], [9.238, 5.114, 23.261], [2.691, 6.867, 23.625], [3.99, 1.612, 23.258], [9.422, 3.761, 19.622], [3.274, 10.444, 16.782], [6.573, 10.363, 22.157], [0.206, 8.617, 21.87], [5.316, 1.08, 17.25], [6.629, 3.44, 20.056], [4.245, 8.258, 14.447], [2.63, 4.846, 18.035], [9.239, 1.617, 23.261], [5.138, 8.784, 19.127], [0.208, 1.621, 21.87], [2.736, 5.112, 21.672], [1.32, 6.866, 22.154], [1.859, 9.189, 16.491], [0.812, 0.781, 19.666], [0.206, 5.116, 21.868], [3.943, 0.286, 14.877], [9.952, 0.538, 13.749], [1.931, 3.901, 13.582], [6.304, 3.2, 15.749], [4.023, 4.076, 14.581], [2.81, 8.258, 11.965], [1.535, 3.953, 15.902], [8.212, 8.05, 11.218], [7.136, 6.541, 11.984], [5.965, 1.026, 15.222], [5.767, 2.377, 13.4], [2.917, 6.197, 15.694], [6.825, 2.794, 11.592], [2.088, 0.435, 12.497], [3.604, 9.783, 12.926], [3.61, 10.487, 18.927], [0.395, 6.758, 14.753], [7.775, 5.813, 15.595], [10.499, 7.134, 12.204], [8.136, 1.145, 15.547], [8.235, 9.649, 16.618]]}, "structure_after_r2SCAN": {"cell_angstrom": [10.5, 10.5, 29.0], "elements": "O O O O O Si Si Si Si O Si Si O O O O O O O O Si Si O O Si Si O O O O Si O O Si Si O O Si O O Si Si Si Si O Si O O O O O O Si Si O O O Si O O O O O Si O O O O O Si O O Hf O Hf Hf Hf Hf O O O O O O O O O O O Hf O O O O O O O O O O O O O O Hf Hf Hf O O O O O Hf Hf Hf O O O O O Hf Hf Hf Hf Hf Hf O Hf O Hf Hf O O O O O Hf Hf O O Hf O O O O Lu Lu O O O O O Lu Lu O O Lu O Zr O O Zr O O Lu", "tags": "011010011110010011100101011000111100001111111011100001110000000000111001221111211121211221222121121212211212212121211212122122221122111121222112111111111111111111111", "positions_angstrom": [[1.5, 6.109, 8.648], [0.363, 2.076, 11.56], [2.166, 1.34, 9.893], [9.453, 1.032, 5.321], [1.898, 6.624, 19.875], [4.208, 8.184, 6.326], [9.647, 2.476, 6.116], [10.276, 6.24, 13.321], [2.087, 5.493, 16.528], [4.772, 10.369, 11.406], [8.305, 4.568, 9.453], [3.072, 6.487, 8.515], [7.533, 4.379, 8.018], [10.382, 2.478, 17.202], [8.498, 3.562, 5.703], [2.8, 2.696, 7.64], [2.84, 2.91, 11.939], [0.246, 4.757, 12.964], [3.052, 5.811, 12.658], [9.347, 2.106, 7.679], [7.524, 4.675, 6.431], [1.181, 2.535, 16.224], [7.769, 8.031, 7.76], [1.036, 1.971, 14.728], [6.704, 9.218, 7.79], [0.067, 6.805, 8.975], [5.118, 7.05, 12.201], [3.265, 4.152, 5.556], [8.193, 6.123, 6.047], [9.105, 8.671, 5.52], [1.957, 1.7, 11.438], [6.283, 5.147, 13.697], [9.319, 0.64, 9.808], [9.419, 1.826, 10.891], [9.963, 10.041, 5.833], [0.976, 9.902, 5.313], [5.645, 8.907, 6.605], [2.952, 1.328, 8.505], [6.454, 1.398, 10.214], [6.249, 10.642, 19.907], [5.666, 3.772, 14.321], [3.581, 6.949, 11.586], [9.856, 8.432, 11.314], [5.478, 8.461, 15.593], [8.615, 6.337, 13.51], [2.338, 2.895, 6.084], [8.493, 1.72, 12.227], [3.635, 6.575, 10.035], [7.173, 4.913, 10.594], [3.351, 7.867, 7.68], [0.69, 3.065, 5.952], [9.98, 10.101, 7.455], [4.397, 5.188, 6.194], [5.44, 0.191, 9.937], [5.972, 9.292, 9.262], [6.64, 9.506, 15.201], [5.934, 4.643, 5.991], [2.359, 10.478, 5.928], [3.961, 5.355, 7.763], [3.424, 9.337, 5.506], [2.252, 0.192, 7.561], [2.692, 1.472, 5.334], [4.458, 0.77, 8.769], [8.807, 7.499, 6.653], [10.143, 7.243, 7.516], [4.354, 6.725, 5.58], [0.077, 8.153, 9.845], [9.506, 5.636, 9.456], [8.822, 3.159, 10.129], [9.003, 0.622, 8.236], [7.481, 0.161, 7.807], [10.104, 9.819, 12.06], [4.194, 5.337, 23.082], [5.344, 3.586, 23.507], [3.695, 5.428, 19.593], [8.45, 3.016, 16.493], [2.763, 1.915, 19.276], [4.426, 6.261, 14.152], [10.594, 3.595, 23.511], [0.767, 6.221, 17.18], [7.106, 7.132, 19.88], [8.752, 7.559, 16.069], [2.902, 3.593, 23.457], [1.728, 3.691, 19.873], [5.664, 5.337, 21.693], [4.376, 3.198, 19.265], [5.954, 6.902, 15.599], [5.663, 8.838, 21.69], [10.59, 10.594, 23.506], [8.751, 8.564, 19.368], [8.148, 10.593, 23.456], [8.19, 8.842, 21.499], [5.665, 1.84, 21.688], [10.084, 9.668, 15.091], [2.899, 10.59, 23.453], [2.407, 1.867, 17.13], [7.199, 8.992, 18.122], [2.943, 1.845, 21.498], [7.751, 4.925, 17.398], [2.941, 8.844, 21.494], [9.118, 10.475, 19.829], [5.341, 10.589, 23.503], [5.339, 7.087, 23.505], [4.779, 8.924, 17.001], [0.417, 8.168, 16.125], [1.529, 10.595, 21.98], [6.045, 1.906, 18.94], [8.192, 5.341, 21.501], [10.59, 7.091, 23.507], [9.132, 4.348, 15.291], [8.147, 7.096, 23.456], [8.002, 1.929, 18.276], [6.783, 3.589, 21.981], [9.711, 1.757, 19.578], [1.532, 3.596, 21.982], [9.599, 6.64, 19.394], [4.584, 7.107, 19.29], [8.194, 1.844, 21.5], [9.947, 8.946, 17.797], [8.151, 3.593, 23.458], [7.963, 5.264, 19.354], [4.192, 8.838, 23.079], [9.442, 8.842, 23.084], [0.611, 5.375, 19.082], [6.778, 7.089, 21.982], [9.445, 5.341, 23.085], [2.898, 7.094, 23.449], [4.197, 1.839, 23.082], [9.594, 3.974, 19.45], [3.45, 10.571, 16.694], [6.78, 10.59, 21.981], [0.413, 8.844, 21.694], [5.518, 1.231, 17.115], [6.816, 3.678, 19.89], [4.378, 8.371, 14.38], [2.781, 5.015, 17.903], [9.446, 1.844, 23.085], [5.395, 8.952, 19.01], [0.415, 1.848, 21.694], [2.943, 5.339, 21.496], [1.528, 7.093, 21.978], [2.058, 9.31, 16.373], [1.083, 0.918, 19.571], [0.413, 5.343, 21.692], [4.094, 0.398, 14.795], [10.089, 0.676, 13.632], [2.039, 3.98, 13.522], [6.478, 3.319, 15.637], [4.136, 4.203, 14.586], [2.85, 8.323, 11.947], [1.619, 4.088, 15.832], [8.275, 8.114, 11.148], [7.195, 6.604, 11.915], [6.124, 1.133, 15.085], [5.796, 2.495, 13.331], [3.001, 6.364, 15.582], [6.832, 2.858, 11.512], [2.07, 0.485, 12.525], [3.632, 9.859, 12.91], [3.842, 10.681, 18.822], [0.509, 6.84, 14.626], [7.936, 5.952, 15.495], [10.593, 7.202, 12.084], [8.32, 1.278, 15.386], [8.429, 9.788, 16.437]]}, "run_times": ["melt and quench of 2 cells with the learned potential PET-MAD, 64 runs (165 atoms): 2,137 to 4,841 s each on 4 vCPUs (AMD EPYC, Intel Xeon).", "r²SCAN relaxation, 127 runs (165 atoms): 140 to 736 s each on 16 vCPUs (AMD EPYC, Intel Xeon).", "HSE06 single point, 4 runs (165 atoms): 404 to 910 s each on 16 vCPUs (AMD EPYC, Intel Xeon)."]}